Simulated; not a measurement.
{"formula": "ZrTe3O8", "space_group": "Ia-3", "property": "effective masses", "method": {"name": "r²SCAN without spin–orbit coupling or phonons, as the bare bands' conductivity masses, averaged over each edge's carriers at 300 K", "program": "The DFT code and BoltzTraP2 26.3.1", "known_error": "We have no test on bands as narrow as its holes', whose masses depend strongly on the functional, and whose real carriers often hop as small polarons, while in our tests the electrons' masses of 12 semiconductors were 8% off HSE06's."}, "notes": ["The distance to the next band is the least at one k-point, among the states within 0.1 eV of the edge.", "Spin–orbit coupling on its heavy atoms can change the masses markedly.", "The remaining notes are on the crystal's structure and ground state.", "The gap in r²SCAN is typically 20 to 30% too narrow, by our tests.", "With spin–orbit coupling a gap in r²SCAN is usually too narrow, so it needn't be nearer the real one than the gap without."], "caution": "The crystal's structure or ground state is in some doubt; see the notes after the results.", "values": {"electron_mass_mₑ": 1.0, "electron_density_of_states_mass_mₑ": 2.0, "effective_density_of_conduction_states_at_300_K_per_cm3": 7.3e+19, "conduction_bottom_at": "Γ", "distance_to_the_next_conduction_band_eV": 0.0, "hole_mass_mₑ": 9.8, "hole_density_of_states_mass_mₑ": 12, "effective_density_of_valence_states_at_300_K_per_cm3": 9.8e+20, "valence_top_at": "Γ", "distance_to_the_next_valence_band_eV": 0.0}, "structure": {"cell": {"a": 11.391}, "sites": [["Zr", "8a", 0, 0, 0], ["Te", "24d", 0.203, 0, 0.25], ["O", "16c", 0.1667, 0.1667, 0.1667], ["O", "48e", 0.0637, 0.1394, 0.5996]], "relaxed_in": "r²SCAN", "starting_structure": "a measured one from the Crystallography Open Database"}, "ground_state": {"method": "r²SCAN", "program": "dft", "energy_above_hull_meV_per_atom": 0, "magnetic_order": "none"}, "notes_on_the_results": {"notes": ["Three bands meet at the conduction bottom.", "Two bands meet at the valence top.", "The remaining notes are on the crystal's structure and ground state.", "The ground state's band edges weren't searched for again with spin–orbit coupling, so its gap with that may be too wide."]}, "run_times": {"this_property": ["r²SCAN single point with band energies, 5 runs (48 atoms, 3×3×3 k-mesh): from 15 s (bands at 11 k-points) to 2.5 min (bands at 320 k-points) on 16 vCPUs (AMD EPYC), summing to 6.9 min.", "BoltzTraP2, band interpolation and Boltzmann transport (48 atoms, 19 bands, 162 irreducible k-points): 6 s on 4 vCPUs (Intel Xeon).", "Together these used 1.8 vCPU-hours."]}}